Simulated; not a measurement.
{"series": "Loss of allyl from M(allyl)3 as a radical, in the gas", "what_changes": "the central atom, M", "about": "These values are gathered from the members' own records, and the series may have further members that aren't given here. A pair of members is compared in the methods that have both. The methods disagree on it if two put it in opposite orders, each by more than any stated margin, and it's otherwise too close to tell if one is within that margin. Signs are counted likewise. A percentage is null where the mean size is within the margin. Agreement between methods doesn't show that they're right.", "quantities": [{"quantity": "the reaction's enthalpy at 298 K, in kJ/mol", "methods_and_checks": [{"for": ["Sc(allyl)3", "Y(allyl)3", "La(allyl)3", "Rh(allyl)3"], "about": "Single points, in Gaussian bases, on PBE0-D3(BJ) structures, with shared vibrational and spin–orbit terms. CCSD(T) is in a triple-zeta basis, with MP2's correction to quadruple zeta. A member may never have been made. The check that follows covers only the members that are marked as within it. On 30 measured transition metals' bond enthalpies (nearly all to F, Cl or methyl, and none of them to Zr or Hf), ωB97M-V is off by a mean of 18 kJ/mol (4.8%), and passes the marks that were set beforehand."}, {"for": ["Al(allyl)3", "Ga(allyl)3", "In(allyl)3"], "about": "Single points, in Gaussian bases, on PBE0-D3(BJ) structures, with shared vibrational and spin–orbit terms. CCSD(T) is in a triple-zeta basis, with MP2's correction to quadruple zeta. A member may never have been made. The check that follows covers only the members that are marked as within it. On 36 measured main-group bond enthalpies (nearly all to H, halogens or alkyls, and none of them to Ga or In), ωB97M-V is off by a mean of 10 kJ/mol (3.1%), and passes the marks that were set beforehand."}], "members": [{"member": "Sc(allyl)3", "note": "The DFT code warned of Sc(allyl)2 in CCSD(T) (large singles), so that method's value is less sure. The DFT code warned of allyl in CCSD(T) (reference not lowest), so that method's value is less sure.", "ωB97M-V": 290.0, "PBE0-D3(BJ)": 274.2, "r²SCAN-D4": 272.9, "ωB97M(2)": 304.3, "CCSD(T)": 301.6}, {"member": "Y(allyl)3", "note": "The DFT code warned of allyl in CCSD(T) (reference not lowest), so that method's value is less sure.", "ωB97M-V": 315.0, "PBE0-D3(BJ)": 294.6, "r²SCAN-D4": 291.6, "ωB97M(2)": 309.6, "CCSD(T)": 309.4}, {"member": "La(allyl)3", "note": "The DFT code warned of allyl in CCSD(T) (reference not lowest), so that method's value is less sure.", "ωB97M-V": 302.3, "PBE0-D3(BJ)": 279.6, "r²SCAN-D4": 267.5, "ωB97M(2)": 298.9, "CCSD(T)": 294.4}, {"member": "Rh(allyl)3", "note": "The reaction energy by ωB97M(2) lies 39 kJ/mol outside the range of ωB97M-V, PBE0-D3(BJ) and r²SCAN-D4. Either side may be wrong, as where one determinant describes a species badly. The DFT code warned of allyl in CCSD(T) (reference not lowest), so that method's value is less sure.", "ωB97M-V": 203.5, "PBE0-D3(BJ)": 195.9, "r²SCAN-D4": 191.0, "ωB97M(2)": 242.4, "CCSD(T)": 227.3}, {"member": "Al(allyl)3", "note": "The DFT code warned of allyl in CCSD(T) (reference not lowest), so that method's value is less sure.", "ωB97M-V": 276.1, "PBE0-D3(BJ)": 248.0, "r²SCAN-D4": 228.7, "ωB97M(2)": 274.2, "CCSD(T)": 265.8}, {"member": "Ga(allyl)3", "note": "The DFT code warned of allyl in CCSD(T) (reference not lowest), so that method's value is less sure.", "ωB97M-V": 239.7, "PBE0-D3(BJ)": 224.0, "r²SCAN-D4": 205.8, "ωB97M(2)": 248.3, "CCSD(T)": 246.2}, {"member": "In(allyl)3", "note": "The DFT code warned of allyl in CCSD(T) (reference not lowest), so that method's value is less sure.", "ωB97M-V": 188.6, "PBE0-D3(BJ)": 169.7, "r²SCAN-D4": 147.1, "ωB97M(2)": 193.0, "CCSD(T)": 187.6}], "agreement": {"margin": 4.0, "all methods": {"on_each_member's_sign": {"agree": 7, "disagree": 0}, "on_each_pair's_order": {"agree": 20, "disagree": 1}}, "PBE0-D3(BJ) against ωB97M-V": {"on_each_member's_sign": {"agree": 7, "disagree": 0}, "on_each_pair's_order": {"agree": 21, "disagree": 0}, "mean_difference": -18.5, "mean_absolute_difference_as_percent_of_the_mean_size": 7.1, "mean_absolute_difference_in_changes_between_members_as_percent_of_their_mean_size": 12.8}, "r²SCAN-D4 against ωB97M-V": {"on_each_member's_sign": {"agree": 7, "disagree": 0}, "on_each_pair's_order": {"agree": 20, "disagree": 1}, "mean_difference": -30.1, "mean_absolute_difference_as_percent_of_the_mean_size": 11.6, "mean_absolute_difference_in_changes_between_members_as_percent_of_their_mean_size": 26.3}, "ωB97M(2) against ωB97M-V": {"on_each_member's_sign": {"agree": 7, "disagree": 0}, "on_each_pair's_order": {"agree": 20, "disagree": 1}, "mean_difference": 7.93, "mean_absolute_difference_as_percent_of_the_mean_size": 4.2, "mean_absolute_difference_in_changes_between_members_as_percent_of_their_mean_size": 28.5}, "CCSD(T) against ωB97M-V": {"on_each_member's_sign": {"agree": 7, "disagree": 0}, "on_each_pair's_order": {"agree": 20, "disagree": 1}, "mean_difference": 2.44, "mean_absolute_difference_as_percent_of_the_mean_size": 3.7, "mean_absolute_difference_in_changes_between_members_as_percent_of_their_mean_size": 24.5}}}]}